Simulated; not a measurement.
{"fragment": "flake-C10", "formula": "C10", "abbreviations": {"flake-C10": "two fused rings of six bare carbon atoms, C10"}, "face": "Ru(10-15)", "about": "Part of a survey of atoms and small clusters of C, B, Si and P, some with N or O, which a precursor or co-reactant might leave in the thermal atomic layer deposition of Ru on itself. The slab was cut from the crystal at rev-vdW-DF2's lattice (a = 2.711, c = 4.276 Å), and is 7.2 Å thick, with its lowest 50% of atoms held. It has narrow (0001) terraces, between steps of both close-packed sorts. In rev-vdW-DF2's tests of this slab with Cl, CO and an adatom, a finer k-mesh than the energies' moved an energy of adsorption by up to 0.01 eV (0.6%), a wider cell (where the site was the same) by 0.01 eV (0.6%), and more held layers by 0.13 eV (7.0%), where the percentages are of those energies' mean size.", "method": "Plane-wave PAW DFT. rev-vdW-DF2 made the structures and vibrations, from starts that learned potentials proposed, and r²SCAN+rVV10, optB88-vdW and RPBE are single points on those structures. optB88-vdW is close kin to rev-vdW-DF2, so their agreement shows little, and RPBE has no dispersion, so it binds large fragments too weakly. A star marks what is adsorbed. Each fragment is alone in its cell on a clean face, where a film that grows is crowded and rough. Energies are electronic, with no zero-point energy unless they say so. The slab is Ru100, with its lowest 50 atoms held, in a cell of 1.69 nm² by 22.5 Å, with a dipole correction. Its k-mesh is 2×2 shifted for structures and 2×2 shifted for energies, which are extrapolated from a Gaussian smearing of 0.2 eV. Each energy had a search for lower electronic states. rev-vdW-DF2's also tested for a magnet, and the other methods have spin only where it found one. Free molecules and solids were relaxed in rev-vdW-DF2 too, in cells and meshes of their own, and each method has one cutoff for them and the slab. Atoms count as bonded within 1.22 times the sum of their covalent radii plus 0.1 Å, and hollows of different stacking aren't told apart. Wavenumbers are with the slab held still, so by the reduced mass the stretch of a bond to one of its atoms is too low, by up to about half where that atom is much the lighter.", "search": "The learned potential PET-MAD relaxed 112 starts, which were made by docking it at random sites. It then tried 96 changes to the lowest. Another learned potential relaxed 144 more starts. DFT relaxed 4 of the proposed structures.", "known_errors": ["Against 9 binding energies of H, O and small molecules on Ru, Rh and Ir, derived from measurements, the mean absolute error was 0.33 eV (29% of the mean size) in rev-vdW-DF2, 0.49 (43%) in r²SCAN+rVV10, 0.33 (29%) in optB88-vdW and 0.29 (25%) in RPBE. In rev-vdW-DF2, all of them were too strong. RPBE's error is mostly that of NH₃ and two alkanes, which it binds too weakly or not at all. In rev-vdW-DF2, 7 differences between them of over 0.2 eV (0.61 on average) were 25% off, and 100% had the right sign. So rev-vdW-DF2 missed our pass mark (0.2 eV and 25%, with differences under 50% off and 85% right in sign). Trends between faces are barely tested. No measured case had a halogen, a precursor or a large ligand, or was on Mo or a compound.", "No measured case had B, Si, P, a bare cluster or a C–C scission, and the error in an energy of formation grows with each atom.", "A random 75 early fragments were searched again, about three times as hard and from another seed. In rev-vdW-DF2 that found a state over 0.1 eV lower (3% of a mean formation energy) in 6 of them, by at most 0.8 eV. The larger ones among them had had about 50 to 65 starts on PET-MAD, where later ones have 112."], "first_starts_that_became_something_else_on_PET-MAD": {"cyclo[C(CC)C(CC)CCCC]*": 2, "[C][C]1[C][C][C]2[C][C][C][C][C]12*": 1}, "formation_energy_eV": {"reaction": "10 CH4(g) → flake-C10* + 20 H2(g)", "rev-vdW-DF2": 14.69, "r²SCAN+rVV10": 16.39, "optB88-vdW": 15.17, "RPBE": 18.3, "range": "3.61 eV, 22% of their mean size (1.70 eV without RPBE)", "signs": "agree"}, "formation_energy_per_atom_eV": {"rev-vdW-DF2": 1.47, "r²SCAN+rVV10": 1.64, "optB88-vdW": 1.52, "RPBE": 1.83}, "in_rev-vdW-DF2": {"bonded": "C to 2 Ru (×7); C to 1 Ru (×2); C to 3 Ru", "bonds_to_the_slab_Å": {"C1–Ru(s)": [2.13, 2.14], "C2–Ru(s)": [2.09, 2.14], "C3–Ru(s)": [2.05, 2.22], "C4–Ru(s)": [2.37], "C5–Ru(s)": [2.06, 2.46], "C6–Ru(s)": [2.18, 2.37, 2.4], "C7–Ru(s)": [2.1, 2.18], "C8–Ru(s)": [2.04, 2.24], "C9–Ru(s)": [2.44], "C10–Ru(s)": [2.19, 2.21]}, "own_bonds_Å": {"C1–C2": 1.47, "C2–C3": 1.43, "C3–C4": 1.46, "C4–C5": 1.46, "C5–C6": 1.45, "C6–C7": 1.47, "C7–C8": 1.48, "C4–C9": 1.51, "C8–C9": 1.43, "C1–C10": 1.45, "C9–C10": 1.51}, "bader_charge_e": -2.23, "bader_charges_e": {"C1": -0.24, "C2": -0.24, "C3": -0.25, "C4": -0.06, "C5": -0.26, "C6": -0.26, "C7": -0.29, "C8": -0.27, "C9": -0.07, "C10": -0.3}, "work_function_eV": {"clean": 4.87, "with_it": 5.01}, "d_band_centre_of_the_bonded_atoms_when_clean_eV": -1.46, "largest_move_of_a_slab_atom_Å": 0.22, "wavenumbers_cm-1": "193 244 258 321 380 399 421 448 461 504 521 528 546 582 609 637 671 713 733 829 875 932 976 995 1051 1071 1113 1161 1227 1251", "poses_and_their_eV_above_it_on_the_structures_mesh": [["C to 2 Ru (×7); C to 1 Ru (×2); C to 3 Ru", 0.0], ["C to 3 Ru (×4); C to 2 Ru (×2); C to 1 Ru (×2)", 0.33], ["C to 1 Ru (×6); C to 2 Ru (×2); C to 3 Ru (×2)", 0.43], ["C to 2 Ru (×3); C to 1 Ru (×4); C to 3 Ru", 0.52]], "structure_Å": "C1 0.00 0.00 0.85; C2 -0.82 -1.15 1.24; C3 -0.24 -2.46 1.24; C4 1.20 -2.74 1.22; C5 1.67 -4.11 1.11; C6 3.01 -4.36 0.63; C7 3.95 -3.24 0.54; C8 3.45 -1.85 0.61; C9 2.07 -1.55 0.88; C10 1.39 -0.26 0.51; Ru(s) -1.17 0.99 -0.65; Ru(s) -0.02 -1.44 -0.72; Ru(s) -2.52 -1.23 0.03; Ru(s) -1.28 -3.67 -0.03; Ru(s) 1.28 -3.82 -0.88; Ru(s) 0.26 -5.88 0.14; Ru(s) 3.96 -3.95 -1.53; Ru(s) 2.74 -6.12 -0.63; Ru(s) 5.92 -2.91 -0.13; Ru(s) 2.68 -1.58 -1.49; Ru(s) 4.75 -0.47 -0.15; Ru(s) 1.40 0.81 -1.40"}, "run_times": ["a search for a fragment's poses with the learned potential PET-MAD (110 atoms): 1,023 s on 16 vCPUs (AMD EPYC).", "relaxations with a learned potential, and not DFT (110 atoms): 19 s on one shared H100.", "rev-vdW-DF2 relaxation of a slab, 5 runs (100 to 110 atoms): 60 to 278 s each on 16 vCPUs (AMD EPYC).", "rev-vdW-DF2 single point on a slab, with a search for lower electronic states, 3 runs (100 to 110 atoms): 82 to 747 s each on 16 vCPUs (AMD EPYC).", "r²SCAN+rVV10 single point on a slab, with a search for lower electronic states, 2 runs (100 to 110 atoms): 274 to 312 s each on 16 vCPUs (AMD EPYC).", "optB88-vdW single point on a slab, with a search for lower electronic states, 2 runs (100 to 110 atoms): 65 to 83 s each on 16 vCPUs (AMD EPYC).", "RPBE single point on a slab, with a search for lower electronic states, 2 runs (100 to 110 atoms): 55 to 57 s each on 16 vCPUs (AMD EPYC).", "rev-vdW-DF2 force constants of an adsorbate by finite differences in the DFT code, 2 runs (110 atoms): 1,121 to 1,299 s each on 16 vCPUs (AMD EPYC)."]}